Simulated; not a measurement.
{"formula": "C2H2CdIN3S", "space_group": "Pbcn", "property": "refractive index and optical absorption", "method": {"name": "r²SCAN+rVV10 by independent particles, moved to HSE06's gap, without excitons, local fields, phonons or spin–orbit coupling", "program": "dft", "known_error": "In our tests on 54 crystals with direct gaps over 1.2 eV, it missed the refractive index measured below the gap by 3% on average, while Abbe numbers were about a quarter too high, and absorption near the edge was often only half the measured."}, "notes": ["Local fields would lower the index and the absorption most for light polarised perpendicular to its layers. In our tests on four layered semiconductors, that index less the one within the layers was 0.2 to 0.6 too high, so a large birefringence may be half the real one, and a small one many times too small or of the wrong sign. If p, d or f levels of I form a band edge, spin–orbit coupling mixes them, which can brighten a weak or forbidden transition, though not one that parity forbids.", "Coordinates of k are in the reciprocal axes of the conventional cell.", "The remaining notes are on the crystal's structure and ground state.", "The gap in r²SCAN+rVV10 is typically 20 to 30% too narrow, by our tests."], "caution": "Some of these results are doubtful; see the notes after them.", "structure": {"cell": {"a": 10.973, "b": 8.273, "c": 14.351}, "sites": [["Cd", "8d", 0.1806, 0.1917, 0.172], ["C", "8d", 0.0887, 0.004, 0.8508], ["C", "8d", 0.1219, 0.2626, 0.8382], ["N", "8d", 0.0627, 0.1508, 0.8894], ["N", "8d", 0.161, 0.0282, 0.778], ["N", "8d", 0.1814, 0.1912, 0.7705], ["H", "8d", 0.0144, 0.1693, 0.9496], ["H", "8d", 0.1206, 0.3908, 0.852], ["S", "8d", 0.0399, 0.1829, 0.3868], ["I", "8d", 0.1755, 0.4949, 0.0556]], "relaxed_in": "r²SCAN+rVV10", "starting_structure": "a measured one from the Crystallography Open Database"}, "values": {"refractive_index_at_long_wavelengths": 1.96, "electronic_permittivity": 3.85, "refractive_index_at_589_nm": 2.02, "refractive_index_at_589_nm_by_polarisation": {"along a": 1.97, "along b": 2.13, "along c": 1.97}, "birefringence_at_long_wavelengths": 0.145, "birefringence_at_589_nm": 0.163, "abbe_number": 21, "onset_of_direct_absorption_at_1_per_μm_eV": 4.46, "onset_above_band_gap_eV": 0.02, "onset_of_direct_absorption_at_10_per_μm_eV": 4.53, "direct_absorption_at_589_nm_per_μm": 0, "efficiency_of_an_ideal_solar_cell_0.5_μm_thick_by_direct_absorption_percent": 0.0}, "ground_state": {"method": "r²SCAN+rVV10", "program": "dft", "energy_above_hull_meV_per_atom": 180, "magnetic_order": "none"}, "notes_on_the_results": {"notes": ["Every transition is moved up by 0.71 eV, which makes the least direct gap 4.46 eV, as in HSE06. That is also its band gap, to within 0.02 eV.", "The transition across r²SCAN+rVV10's least direct gap, at a point near k = (0.39, 0, 0), is weak: its Kane energy 2|p|²/m is 0.97 eV, as a mean over polarisations (0.00 along a, 2.9 along b and 0.00 along c). That is summed over the 2 transitions within about 0.03 eV of the lowest. The first transition at that point whose mean Kane energy is 1 eV or more lies 0.08 eV higher. But absorption is strong just above that gap, so the transition across the least direct gap doesn't describe the edge.", "The polarisations' onsets lie close together: their spread, from where one reaches 1 per μm to where all do, is 0.06 eV.", "Up to 11 eV, the mean ε₂, smoothed by 0.1 eV, has peaks of 3.6 at 4.7 eV and 5.6 at 8.2 eV.", "Spin–orbit coupling, which is left out, narrows the least direct gap by 0.11 eV, and may move the onsets by as much.", "The onsets share the error of HSE06's gap. In our tests on crystals other than halides to which it gave 4 to 6 eV, HSE06 missed 14 measured band gaps by 0.4 eV on average, nearly always too narrow, and 28 edges of absorption by as much, either way."]}, "run_times": {"this_property": ["HSE06 single point with band energies (80 atoms, 4 k-points, bands at 9 k-points): 56 s on 32 vCPUs (AMD EPYC).", "r²SCAN+rVV10 single point with independent-particle optics (80 atoms, 18 k-points, 535 bands, k·p interpolation between the k-points): 2.4 min on 16 vCPUs (Intel Xeon).", "r²SCAN+rVV10 single point with independent-particle optics (80 atoms, 18 k-points, 1 k-point for the optics, 145 empty bands): 1.9 min on 16 vCPUs (Intel Xeon).", "Together these used 99 vCPU-minutes."]}}